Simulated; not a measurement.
{"formula": "FeRu3", "space_group": "Pmm2", "property": "relaxed structure and formation energy", "method": {"name": "r²SCAN", "program": "dft", "known_error": "On magnetic metals in our tests, it missed measured formation enthalpies by 0.08 eV per atom and volumes by 2% on average. Its competing phases and elements may have used any of our builds. Put on one zero, their energies agreed within 0.13 meV per atom in nine of ten, but about one magnetic run in fifty ended in another state."}, "notes": ["A learned potential took the relaxation's first steps, and DFT finished it. No distortion of lower symmetry was looked for, except any that an order of spins or orbitals brings, so the crystal may be unstable against one.", "The hull is built from a list of measured and predicted phases of these elements, in the same method. Most of those were relaxed by a learned potential and then loosely by DFT, which in a few left the potential's cell as it was.", "In our tests the cohesive energies of 22 transition metals missed by 0.4 eV per atom on average, and a compound carries its elements' errors in proportion.", "The states at the Fermi level are averaged over about 0.1 eV.", "A label such as Ru1 counts that element's sites, in the structure's order.", "The formation energy is relative to ferromagnetic bcc Fe and hcp Ru.", "r²SCAN puts the magnetic metals Cr, Fe and Co too low in energy beside many of their compounds, so one that has been made can seem unstable, most of all where that element is among its competing phases. In our tests, the formation energies of CoSb, Co₂P, Zr₂Co, HfCo₂, FeGe, FeSi and Cr₃Si lay about 0.1 to 0.2 eV per atom above measured ones, but those of Pt's alloys with Cr or Fe (CrPt₃, FePt, FePt₃ and Fe₃Pt) lay about as far below.", "r²SCAN can give a metal moments that are too large, or that the real one lacks, and can choose the wrong order."], "structure": {"cell": {"a": 2.709, "b": 4.218, "c": 4.599}, "sites": [["Fe", "1a", 0, 0, 0], ["Ru", "1b", 0, 0.5, 0.3378], ["Ru", "1c", 0.5, 0, 0.507], ["Ru", "1d", 0.5, 0.5, 0.8481]], "relaxed_in": "r²SCAN", "before_relaxation": {"source": "a calculated one from the Alexandria database", "space_group": "Pmm2", "cell": {"a": 2.703, "b": 4.238, "c": 4.639}, "sites": [["Fe", "1a", 0, 0, 0], ["Ru", "1b", 0, 0.5, 0.3233], ["Ru", "1c", 0.5, 0, 0.4962], ["Ru", "1d", 0.5, 0.5, 0.8394]]}}, "values": {"formation_energy_eV_per_atom": 0.078, "energy_above_hull_meV_per_atom": 78, "cohesive_energy_eV_per_atom": 5.81, "band_gap_eV": 0.0, "states_at_fermi_level_per_eV_per_atom": 0.77, "unenhanced_sommerfeld_coefficient_mJ_per_K2_per_mol_of_atoms": 1.82, "density_g_per_cm3": 11.35, "volume_Å3_per_atom": 13.14, "magnetic_order": "antiferromagnetic", "kind_of_order_is_decided_in_this_method": true, "net_moment_μB_per_formula_unit": 0.0, "dimensions_of_bonding": 3, "is_polar": true, "nearest_neighbours_Å": {"Fe–Ru": 2.6, "Ru–Ru": 2.62}, "neighbours": {"Fe": "10 Ru at 2.60 to 2.70 Å and 2 Fe at 2.71 Å [anticuboctahedron]", "Ru1": "2 Fe at 2.62 Å and 10 Ru (4 at 2.62, 2 at 2.63 and 4 at 2.71 Å) [anticuboctahedron]", "Ru2": "8 Ru (4 at 2.62, 2 at 2.63 and 2 at 2.71 Å) and 4 Fe (2 at 2.64 and 2 at 2.70 Å) [anticuboctahedron]", "Ru3": "4 Fe at 2.60 Å and 8 Ru (4 at 2.63 and 4 at 2.71 Å) [anticuboctahedron]"}, "lowest_mixture_of_other_formulas": [{"formula": "Ru", "share_of_atoms": 0.75}, {"formula": "Fe", "share_of_atoms": 0.25}], "energy_above_that_mixture_meV_per_atom": 78}, "notes_on_the_results": {"notes": ["Another structure of this formula, one built by analogy with a form of MnRu₃, in space group P6_3/mmc, lies 24 meV per atom above the crystal."]}, "run_times": {"relaxation_and_ground_state": ["The learned potential PET-OMat, first guess at the structure, which DFT may not use (4 atoms): 9 s on 4 vCPUs (AMD EPYC).", "r²SCAN single point, 2 runs (4 atoms, spin-polarised): 22 s (168 k-points) and 62 s (840 k-points, light settings) on 4 vCPUs (Intel Xeon).", "r²SCAN relaxation (4 atoms, 672 k-points, spin-polarised, 6 steps): 37 s on 4 vCPUs (Intel Xeon).", "r²SCAN relaxation, 4 runs (spin-polarised): from 14 s (8 atoms, 864 k-points, 4 steps) to 35 s (4 atoms, 3,740 k-points, 4 steps) on 16 vCPUs, summing to 1.8 min.", "r²SCAN single point, 13 runs (light settings): from 12 s (4 atoms, 840 k-points) to 42 s (8 atoms, 450 k-points, spin-polarised) on 4 vCPUs (Intel Xeon), summing to 6.2 min.", "r²SCAN single point, 3 runs (spin-polarised): from 21 s (16 atoms, 224 k-points, light settings) to 31 s (16 atoms, 240 k-points, light settings) on 16 vCPUs (Intel Xeon), summing to 78 s.", "r²SCAN single point with band energies (8 atoms, 864 k-points, bands at 360 k-points, spin-polarised): 52 s on 16 vCPUs (Intel Xeon).", "Together these used 97 vCPU-minutes."]}}